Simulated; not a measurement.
{"series": "Mo(CH3)F5*, on the clean faces of conductors", "what_changes": "the face", "about": "These values are gathered from the members' own records, and the series may have further members that aren't given here. A pair of members is compared in the methods that have both. The methods disagree on it if two put it in opposite orders, each by more than any stated margin, and it's otherwise too close to tell if one is within that margin. Signs are counted likewise. A percentage is null where the mean size is within the margin. Agreement between methods doesn't show that they're right.", "quantities": [{"quantity": "the energy of Mo(solid) + CH4(g) + 5 HF(g) → Mo(CH3)F5* + 3 H2(g), in eV", "methods_and_checks": ["Plane-wave PAW DFT. rev-vdW-DF2 made the structures and vibrations, from starts that learned potentials proposed, and r²SCAN+rVV10, optB88-vdW and RPBE are single points on those structures. optB88-vdW is close kin to rev-vdW-DF2, so their agreement shows little, and RPBE has no dispersion, so it binds large fragments too weakly. A star marks what is adsorbed. Each fragment is alone in its cell on a clean face, where a film that grows is crowded and rough. Energies are electronic, with no zero-point energy unless they say so. Against 9 binding energies of H, O and small molecules on Ru, Rh and Ir, derived from measurements, the mean absolute error was 0.33 eV (29% of the mean size) in rev-vdW-DF2, 0.49 (43%) in r²SCAN+rVV10, 0.33 (29%) in optB88-vdW and 0.29 (25%) in RPBE. In rev-vdW-DF2, all of them were too strong. RPBE's error is mostly that of NH₃ and two alkanes, which it binds too weakly or not at all. In rev-vdW-DF2, 7 differences between them of over 0.2 eV (0.61 on average) were 25% off, and 100% had the right sign. So rev-vdW-DF2 missed our pass mark (0.2 eV and 25%, with differences under 50% off and 85% right in sign). Trends between faces are barely tested. No measured case had a halogen, a precursor or a large ligand, or was on Mo or a compound. In all 26 whole reactions that were checked against tabulated enthalpies (of metal halides, carbonyls and RuO₄), all four methods put the way from the gaseous precursor to the film too far uphill, by a mean 1.6 to 1.9 eV a molecule (47% to 57% of the mean size). Their spread doesn't show this error, and how it's shared among the steps is unknown."], "members": [{"member": "Mo(111)", "rev-vdW-DF2": -4.56, "r²SCAN+rVV10": -5.54, "optB88-vdW": -5.12, "RPBE": -2.62}, {"member": "Mo(321)", "note": "In DFT 2 of its 4 starts didn't stay whole, and the lowest of those became Mo(CH3)F4* + F*, so this minimum may be a high and short-lived one, whose energy is no guide to how strongly the face binds it.", "rev-vdW-DF2": -4.1, "r²SCAN+rVV10": -4.88, "optB88-vdW": -4.57, "RPBE": -2.07}], "agreement": {"margin": 0.05, "all methods but RPBE": {"on_each_member's_sign": {"agree": 2, "disagree": 0}, "on_each_pair's_order": {"agree": 1, "disagree": 0}}, "all methods": {"on_each_member's_sign": {"agree": 2, "disagree": 0}, "on_each_pair's_order": {"agree": 1, "disagree": 0}}, "r²SCAN+rVV10 against rev-vdW-DF2": {"on_each_member's_sign": {"agree": 2, "disagree": 0}, "on_each_pair's_order": {"agree": 1, "disagree": 0}, "mean_difference": -0.88, "mean_absolute_difference_as_percent_of_the_mean_size": 20.3, "mean_absolute_difference_in_changes_between_members_as_percent_of_their_mean_size": 43.5}, "optB88-vdW against rev-vdW-DF2": {"on_each_member's_sign": {"agree": 2, "disagree": 0}, "on_each_pair's_order": {"agree": 1, "disagree": 0}, "mean_difference": -0.515, "mean_absolute_difference_as_percent_of_the_mean_size": 11.9, "mean_absolute_difference_in_changes_between_members_as_percent_of_their_mean_size": 19.6}, "RPBE against rev-vdW-DF2": {"on_each_member's_sign": {"agree": 2, "disagree": 0}, "on_each_pair's_order": {"agree": 1, "disagree": 0}, "mean_difference": 1.98, "mean_absolute_difference_as_percent_of_the_mean_size": 45.8, "mean_absolute_difference_in_changes_between_members_as_percent_of_their_mean_size": 19.6}}}]}